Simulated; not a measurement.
{"formula": "Rb2SeBr6", "space_group": "Fm-3m", "property": "relaxed structure and formation energy", "method": {"name": "r²SCAN+rVV10", "program": "dft"}, "notes": ["The hull is built from a list of measured and predicted phases of these elements, in the same method. Most of those were relaxed by a learned potential and then loosely by DFT, which in a few left the potential's cell as it was.", "The formation energy is relative to bcc Rb, trigonal Se and solid Br₂.", "The gap of a halide in r²SCAN+rVV10 is typically 25 to 35% too narrow, by our tests."], "values": {"formation_energy_eV_per_atom": -1.057, "energy_above_hull_meV_per_atom": 0, "cohesive_energy_eV_per_atom": 2.53, "band_gap_eV": 1.83, "gap_is_direct": false, "least_direct_gap_eV": 2.21, "density_g_per_cm3": 4.23, "volume_Å3_per_atom": 31.85, "magnetic_order": "none", "dimensions_of_bonding": 3, "is_polar": false, "nearest_neighbours_Å": {"Se–Br": 2.58, "Rb–Br": 3.7}, "neighbours": {"Rb": "12 Br at 3.70 Å [RbBr₁₂ cuboctahedron]", "Se": "6 Br at 2.58 Å [SeBr₆ octahedron]", "Br": "1 Se at 2.58 Å and 4 Rb at 3.70 Å"}, "lowest_mixture_of_other_formulas": [{"formula": "Rb2SeBr4", "space_group": "I4/mmm", "share_of_atoms": 0.518, "formation_energy_eV_per_atom": -1.207, "structure_is_from": "Alexandria"}, {"formula": "RbBr3", "space_group": "Pnma", "share_of_atoms": 0.296, "formation_energy_eV_per_atom": -1.063, "structure_is_by_analogy": true}, {"formula": "SeBr4", "space_group": "C2/c", "share_of_atoms": 0.185, "formation_energy_eV_per_atom": -0.154, "structure_is_by_analogy": true}], "energy_above_that_mixture_meV_per_atom": -87}, "structure": {"cell": {"a": 10.466}, "sites": [["Rb", "8c", 0.25, 0.25, 0.25], ["Se", "4a", 0, 0, 0], ["Br", "24e", 0.2464, 0, 0]], "relaxed_in": "r²SCAN+rVV10", "before_relaxation": {"source": "a calculated one, made by putting other elements into a structure from the Materials Project or the Crystallography Open Database and relaxing it with the learned potential PET-OMat", "space_group": "I4/m", "cell": {"a": 7.665, "c": 11.054}, "sites": [["Rb", "4d", 0, 0.5, 0.25], ["Se", "2a", 0, 0, 0], ["Br", "4e", 0, 0, 0.236], ["Br", "8h", 0.2141, 0.2645, 0]]}}, "notes_on_the_results": {"notes": ["DFT reaches this structure both by itself and after a learned potential has taken the relaxation's first steps. No distortion of lower symmetry was looked for, except any that an order of spins or orbitals brings, so the crystal may be unstable against one.", "The crystal's relaxation began in space group I4/m with 9 atoms in the primitive cell, and ended within 0.03 Å of the higher symmetry of space group Fm-3m.", "Another structure of this formula, one built by analogy with a form of Rb₂TeBr₆, in space group I4/m, is level with the crystal, and has nearly the same volume.", "The relaxed crystal is itself among the listed phases, one built by analogy with a form of Rb₂TeBr₆.", "No moments survive from a start with parallel spins.", "The band gap is indirect, from Γ to L. The least direct gap lies at L."], "on_the_method": {"known_error": "On compounds with a large volume per atom in our tests, it missed measured formation enthalpies by 0.06 eV per atom and volumes by 1.7% on average. Its competing phases and elements may have used any of our builds. Put on one zero, their energies agreed within 0.13 meV per atom in nine of ten, but about one magnetic run in fifty ended in another state."}}, "run_times": {"relaxation_and_ground_state": ["The learned potential PET-MAD, first guess at the structure, which DFT may not use (9 atoms): 12 s on 4 vCPUs (AMD EPYC).", "r²SCAN+rVV10 single point, 2 runs (9 atoms, 3×3×3 k-mesh, spin-polarised): 12 to 13 s each on 4 vCPUs (Intel Xeon).", "r²SCAN+rVV10 relaxation, 2 runs (9 atoms, 3×3×3 k-mesh): 15 s (6 steps) and 18 s (5 steps) on 4 vCPUs (Intel Xeon).", "r²SCAN+rVV10 relaxation (9 atoms, 5×5×5 k-mesh, 2 steps): 3 s on 16 vCPUs (AMD EPYC).", "r²SCAN+rVV10 single point with band energies, 2 runs (9 atoms, 3×3×3 k-mesh): 13 s (bands at 42 k-points) and 14 s (bands at 54 k-points) on 4 vCPUs (Intel Xeon).", "Together these used 7.3 vCPU-minutes."]}}